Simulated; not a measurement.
{"formula": "MgV2O4", "space_group": "I4_1/a", "property": "orbital make-up of the electronic states", "method": {"name": "r²SCAN+U (U = 1 eV on V), with Löwdin's projections of the states", "program": "our DFT code", "known_error": "In our tests on eleven compounds of Cr to Ni, VASP's U, which acts on other orbitals than our DFT code's, gave the d states 1 to 9 points more of the valence edge, in one made the lowest empty state another band's, and moved the d states' centre up by up to 0.4 eV and the anion's p down by up to 0.6 in the five where those were compared, while another choice of orbitals often changes a share by 10 to 60% of itself."}, "notes": ["Our DFT code projects the states on free atoms' orbitals, made orthogonal by Löwdin's method, and our own script averages over energy, so counts and shares are approximate.", "A shell's centre is the mean energy of the middle 80% of its filled states, over all its element's atoms, and its marks are the means around their 10% and 90% points. Its count includes its share of the bonds, so a formally empty shell has one too.", "What a shell has below the lowest energy that is counted, as in the 2s bands of N, O and F, is left out, so its count can be short.", "Energies are from the valence-band top, and states are counted down to −12 eV. A shell may have gaps between its marks, so its centre is a mean and needn't be a level. Weight in a distant band can pull a mark far out, and the centre too.", "The U lowers the filled states of the shell that it acts on and raises the empty ones, so these figures depend on its size.", "The shares of the highest filled and the lowest empty state are means over any states that are degenerate with them. Those within 0.3 eV can differ, since a flatter band nearby can outweigh that state.", "The rest of the states lies in shells that aren't named, such as most elements' outer s, or in no orbital, as between the atoms. Most metals' empty p shells aren't projected on, so their neighbours' counts and shares take in part of that weight.", "The remaining notes are on the crystal's structure and ground state.", "In our tests on oxides, the gap in r²SCAN with a U missed measured ones by 0.5 eV on average, and was about as often too wide as too narrow.", "r²SCAN+U can choose the wrong magnetic order, or give one to a crystal that really has none.", "With a U, an order of the d orbitals can distort a crystal far more than it really does."], "caution": "The crystal's structure or ground state is in some doubt; see the notes after the results.", "values": {"filled_shells": {"V 3d": {"electrons_per_atom": 3.1, "centre_eV": -2.37, "lower_mark_eV": -5.8, "upper_mark_eV": -0.2}, "O 2p": {"electrons_per_atom": 5.2, "centre_eV": -4.39, "lower_mark_eV": -6.0, "upper_mark_eV": -2.7}}, "shares_within_0.3_eV_of_the_valence_band_top_percent": {"V 3d": 78, "O 2p": 20, "the rest": 2}, "shares_within_0.3_eV_of_the_conduction_band_bottom_percent": {"V 3d": 88, "O 2p": 11, "the rest": 2}, "shares_of_the_highest_filled_state_percent": {"V 3d": 75, "O 2p": 24, "the rest": 1}, "shares_of_the_lowest_empty_state_percent": {"V 3d": 88, "O 2p": 9, "the rest": 2}}, "structure": {"origin_choice": 2, "cell": {"a": 5.991, "c": 8.342}, "sites": [["Mg", "4a", 0, 0.25, 0.125], ["V", "8d", 0, 0, 0.5], ["O", "16f", 0.0083, 0.0189, 0.7396]], "relaxed_in": "r²SCAN+U (U = 1 eV on V)", "starting_structure": "a measured one from the Crystallography Open Database"}, "ground_state": {"method": "r²SCAN+U", "program": "our DFT code", "energy_above_hull_meV_per_atom": 0, "magnetic_order": "antiferromagnetic"}, "notes_on_the_results": {"notes": ["The remaining notes are on the crystal's structure and ground state.", "The crystal's relaxation began in space group Fd-3m with 14 atoms in the primitive cell, and didn't keep that symmetry.", "The electrons with a U may settle in several states, and this is the lowest that a search found in this cell."]}, "run_times": {"this_property": ["Our DFT code, r²SCAN+U single point with density of states (28 atoms, 75 k-points, 700-point k-mesh for the density of states, spin-polarised): 4.0 min on 16 vCPUs (AMD EPYC)."]}}